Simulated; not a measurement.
{"formula": "Fe6GeSi", "space_group": "P4/mmm", "property": "magnetocrystalline anisotropy and orbital moments", "method": {"name": "r²SCAN with spin–orbit coupling, in the projected form, by second variation, summed by tetrahedra, without the spins' canting", "program": "dft", "known_error": "On 20 ferromagnetic metals in our tests, given their measured structures and orders, it had the measured easy direction for 16 and the anisotropy constant within a factor of two for 10, but another order can reverse its sign. r²SCAN has no unique form for spins that can tilt. On 60 random magnets with small cells, in the DFT code but with smearing, older PAW data and coarser k-meshes, the spin–orbit part in its multicollinear form, which we trust less, differed from the projected form's by a median of 21%, and had the other sign for 6."}, "notes": ["The anisotropy field is 2K/M, the magnetic hardness is √(K/μ₀M²), and the bound on the energy product is for a coercivity as large as that field.", "The anisotropy is for 0 K, and includes the dipolar energy. We haven't tested the orbital moments against measurements.", "An element's sites are numbered as they come in the structure.", "The remaining notes are on the crystal's structure and ground state.", "r²SCAN puts the magnetic metals Cr, Fe and Co too low in energy beside many of their compounds, so one that has been made can seem unstable, most of all where that element is among its competing phases.", "r²SCAN can give a metal moments that are too large, or that the real one lacks, and can choose the wrong order."], "caution": "The crystal's structure or ground state is in some doubt; see the notes after the results.", "values": {"anisotropy_constant_MJ_per_m3": 1.24, "anisotropy_energy_meV_per_magnetic_atom": 0.12, "easy_axis": "c", "direction_is_clear_of_the_k_point_error": true, "anisotropy_field_T": 1.7, "magnetic_hardness_parameter": 0.69, "bound_on_the_energy_product_kJ_per_m3": 641, "spin_magnetisation_T": 1.79, "orbital_moments_μB": {"spins along c": {"Fe1": 0.04, "Fe2": 0.044, "Fe3": 0.063, "Si": -0.004}, "spins along a": {"Fe1": 0.042, "Fe2": 0.044, "Fe3": 0.061, "Si": -0.003}}}, "structure": {"cell": {"a": 4.167, "c": 5.363}, "sites": [["Fe", "1a", 0, 0, 0], ["Fe", "1d", 0.5, 0.5, 0.5], ["Fe", "4i", 0, 0.5, 0.2419], ["Ge", "1b", 0, 0, 0.5], ["Si", "1c", 0.5, 0.5, 0]], "relaxed_in": "r²SCAN", "starting_structure": "a calculated one from the Open Quantum Materials Database"}, "ground_state": {"method": "r²SCAN", "program": "dft", "energy_above_hull_meV_per_atom": 40, "magnetic_order": "ferromagnetic"}, "notes_on_the_results": {"notes": ["Spin–orbit coupling is added to the collinear state by second variation. In r²SCAN the spin moments within atomic spheres are Fe1 2.65, Fe2 2.74, Fe3 2.40, Ge −0.06, Si −0.09 μB.", "The easy axis is c. Spins at right angles to it, along a, cost 0.120 meV per magnetic atom more, so K = 1.24 MJ/m³, to within about 0.10 from the k-points and how they are summed.", "In meV per magnetic atom, the energy along a less that along c is made of +0.100 from spin–orbit coupling in second variation with smearing, +0.019 from removing the smearing and +0.000 from the dipolar fields between the atoms (without a sample's shape). Half the change in each element's spin–orbit energy is Fe +0.090, Ge +0.007, Si +0.001. That splits what two elements cause together equally between them, and would add up to the first part if second order were exact.", "Orbital moments are means over a site's atoms, projected on orthogonalised (Löwdin) atomic orbitals, in second variation, and positive where parallel to the atom's spin.", "The dipolar part is summed over the spin density of the run without spin–orbit coupling. It leaves out each atom's field on itself, taking an atom to be all the points that lie nearest to it.", "In its projected form, r²SCAN sees the spin density only along the direction that is being tested, so a tilt of the spins away from that direction has no exchange field. Symmetry lets the spins cant when they lie along some of these directions. The projected form leaves out the energy of that canting, which can exceed the whole anisotropy, and reverse its sign.", "The finest k-mesh has 15,309 points. The directions' energies are summed on it by tetrahedra, which have no smearing but converge more slowly with the k-mesh. The density, the spin and orbital moments and the elements' shares have a Gaussian smearing of 0.1 eV. The PAW data and the cutoff, of 561 eV, are the defaults of the DFT code.", "The remaining notes are on the crystal's structure and ground state.", "Another structure of this formula, one built by analogy with a form of Ni₆GeSi, in space group P4/mmm too but with its atoms arranged differently, lies 32 meV per atom below the crystal."]}, "run_times": {"this_property": ["r²SCAN single point (8 atoms, 567 k-points, spin-polarised): 21 s on 4 vCPUs (Intel Xeon).", "NumPy and SciPy, dipolar sum over the spin density: 4 s on 4 vCPUs (Intel Xeon).", "r²SCAN single point with force-theorem magnetic anisotropy, continued from the converged state, 2 runs (8 atoms, 567 k-points, spin-polarised): 3.6 min (4,536-point k-mesh for the non-self-consistent bands) and 7.5 min (15,309-point k-mesh for the non-self-consistent bands) on 4 vCPUs (Intel Xeon).", "Together these used 46 vCPU-minutes."]}}